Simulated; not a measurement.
{"formula": "Lu3B5O12", "space_group": "Pmna", "property": "point defect", "of": {"defect": "O vacancy", "site": ["O", "4h", 0, 0.242, 0.0697]}, "method": {"name": "HSE06 supercell at one k-point, with the atoms held where r²SCAN left them after a search in PBEsol, and corrected for its size", "program": "VASP 6.6.1, with our DFT code for the band gap and the permittivities, and pydefect 0.10.1 for the correction", "known_error": "Seven anion vacancies' levels were 0.5 eV from measured ones on average."}, "notes": ["Charges from +2 to 0 were calculated, in a supercell of 160 atoms whose images lie 9.1 Å apart. There, at one mean-value k-point, away from Γ, VASP relaxed seven defect structures with PBEsol, and then, with r²SCAN, the best at each charge that the defect held. A relaxation stops, often at its first step in the second functional, once it is predicted to gain under 4 meV more in the first or 8 meV in the second, and that gain is counted. One that runs out of steps may have up to 50 meV left. The size correction (after Kumagai and Oba) uses a static permittivity of 9.6 to 10.1 by axis. Of three sites it is on the one that is lowest at a charge of +2, by 0.18 and 0.94 eV in PBEsol. Its other charges were started only there, and on another site its levels may differ. Of the eight sites that O has, only three were calculated.", "The remaining notes are on the crystal's structure and ground state.", "The measured crystal that matches it was made under high pressure, and may be only metastable at normal pressure.", "The gap in r²SCAN is typically 20 to 30% too narrow, by our tests."], "caution": "Some of these results are doubtful; see the notes after them.", "structure": {"cell": {"a": 12.728, "b": 4.573, "c": 12.424}, "sites": [["Lu", "4e", 0.1322, 0, 0], ["Lu", "8i", 0.1354, 0.0028, 0.3064], ["B", "4f", 0.3384, 0.5, 0], ["B", "4h", 0, 0.4575, 0.3736], ["B", "4h", 0, 0.4628, 0.1492], ["B", "8i", 0.2019, 0.4677, 0.8491], ["O", "4g", 0.25, 0.66, 0.25], ["O", "4h", 0, 0.2394, 0.6398], ["O", "4h", 0, 0.242, 0.0697], ["O", "4h", 0, 0.3043, 0.2613], ["O", "8i", 0.0949, 0.3396, 0.855], ["O", "8i", 0.0959, 0.335, 0.4257], ["O", "8i", 0.2041, 0.2215, 0.1517], ["O", "8i", 0.2331, 0.3087, 0.5644]], "relaxed_in": "r²SCAN", "starting_structure": "a measured one from the Crystallography Open Database"}, "values": {"host_band_gap_eV": 7.17, "stable_charges": [2, 0], "further_charges_may_be_stable": true, "transition_levels": [{"charges": "+2/0", "above_valence_band_eV": 4.23, "below_conduction_band_eV": 2.94}]}, "ground_state": {"method": "r²SCAN", "program": "our DFT code", "energy_above_hull_meV_per_atom": 0, "magnetic_order": "none"}, "notes_on_the_results": {"notes": ["VASP then ran HSE06 on three of the defect's structures and on the perfect cell, with the atoms held. Those are the states that were stable in r²SCAN or might become so, and the hybrid hasn't tested any other charge. The valence-band top is the perfect cell's highest level, moved by r²SCAN's step from its k-point to the true top, and the gap of 7.2 eV is HSE06's by our DFT code.", "As the Fermi level rises through the gap, the defect's charge goes from +2 to 0. (+2/0) lies 4.23 eV above the valence-band top and 2.94 eV below the conduction-band bottom. It takes more than one electron at once, but there the charge +1 lies 0.06 eV higher, so near that a negative U isn't shown. No negative state was found to be stable in the gap.", "Counting from the valence-band top, the study from r²SCAN's energies, in the same gap, has (+2/0) at 4.21 eV.", "At a charge of +2, its nearest B (at first 1.41 Å away) moves about 0.4 Å outwards. At a charge of 0, its nearest B (at first 1.41 Å away) moves about 0.15 Å inwards.", "No run was made at a negative charge, since the search stops where PBEsol shows no level of the defect's own for more electrons, so such a state isn't ruled out.", "HSE06 often makes so wide a gap too narrow, by a few tenths of an eV or, in the widest, by over 2 eV, so levels may lie further from one edge or both than is given, and one just inside the true gap may be missed."]}, "run_times": {"this_property": ["Our DFT code, r²SCAN single point (80 atoms, 12 k-points): 9 s on 16 vCPUs (AMD EPYC).", "Our DFT code, HSE06 single point with band energies (80 atoms, 8 k-points, bands at 2 k-points): 5.3 min on 32 vCPUs (Intel Xeon).", "Our DFT code, r²SCAN single point with band energies (80 atoms, 32 k-points, bands at 4 k-points): 22 s on 16 vCPUs (AMD EPYC).", "Our DFT code, r²SCAN DFPT Γ-point phonons, permittivity and Born charges with their ground state (80 atoms, 12 k-points, further k-points of its own for the field's response): 4.2 min on 16 vCPUs (AMD EPYC).", "pydefect, finite-size charge corrections, 10 runs: 2 to 4 s each on 4 vCPUs, summing to 33 s.", "Its runs, timed or not, include those on the perfect crystal, and the semilocal search for the defect's structures."]}}